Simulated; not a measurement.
{"material": "GaN with La on 33.3% of the cation sites, as a (0001) film at 0% biaxial strain", "series": ["GaN with 16 X on cation sites, in a cell of 48 formula units, as a film at 0% strain: the element X changes", "GaN with n La on cation sites, in a cell of 48 formula units, as a film at 0% strain: the number n changes", "GaN with 16 La on cation sites, in a cell of 48 formula units, as a film: the strain changes"], "method": "Plane-wave PAW DFT in our DFT code, with static nuclei, in a neutral periodic cell of 48 formula units, Ga32La16N48. Structures were searched with the learned potential PET-MAD, which also proposed the steps, and relaxed on r²SCAN+rVV10's forces at the k-point (¼, ¼, ¼). Values in r²SCAN, PBEsol and LDA are each relaxed again in that functional, on its own lattice, and HSE06's are single points on the r²SCAN+rVV10 structures. Energies, gaps and charges are taken on four k-points that include Γ, after a search for lower electronic states, which also tries spin in the main method, and in the others if the gap is narrow. A gap is between the last filled and the first empty level there, a defect's included. The smooth cutoff is centred at 570 eV, or 510 eV in HSE06. The film is a bulk cell with no surfaces, whose plane is held at this strain from the same composition's stress-free wurtzite phase (positive is tensile). Its height is free. The cations are in one fixed quasi-random arrangement. Coordinations are Hoppe's effective ones, with their weighted bond lengths. The dopants' and vacancies' sites aren't searched again in the reversed state, so it can differ in energy.", "known_errors": ["The checks against measurements give mean differences, for r²SCAN+rVV10 unless another method is named. Our marks were set beforehand. A value's is in brackets, and changes between compositions or stresses have to be within 50% of their size, with 80% going the right way.", "The polarisation, against the remanent one of AlScN, AlBN, AlYN, AlGdN, GaScN and ZnMgO films: 7% off on 15 values (mark 10%); the changes are 37% off; 6 of 6 go the right way. This met our marks.", "The steepest slope of a uniform reversal's energy against its polarisation, in stress-free cells, against alloy films' coercive fields: 4.0 times as large on 9 values (mark 50%). This missed our marks. In clamped AlScN it's 6 times. Films switch by nuclei and moving walls.", "That slope's relative changes, against those of coercive fields: the changes are 39% off; 12 of 14 go the right way. This met our marks.", "Barriers have no measured values. Other dopants weren't checked, nor the effects of vacancies.", "VASP's r²SCAN+rVV10 differs by 1% on 6 barriers (of 228 meV per formula unit on average).", "In undoped crystals, on 24 barriers (of 409 meV per formula unit on average), the differences from the RPA are 3% for r²SCAN+rVV10, 4% for r²SCAN, 8% for PBEsol, 4% for LDA and 2% for HSE06.", "The free path is searched twice, the second time harder, and the lower sound one is kept. ", "Our DFT code warns that the Berry phases' mesh is coarse, but 2×2×4 k-points changed 7 polarisations by 0.2% at most.", "Another quasi-random arrangement of the dopants changed 12 uniform barriers by 4% on average, and 19 meV per formula unit at most."], "starting_state": {"r²SCAN+rVV10": {"a_A": 3.431, "c_A": 5.52, "c_over_a": 1.609, "mean_u": 0.3803, "least_and_most_buckling_of_a_column_A": [0.26, 0.89], "volume_per_cation_site_A3": 28.14, "by_element": {"Ga": {"coordination": 3.9, "bond_A": 1.981, "bader_charge_e": 1.59}, "La": {"coordination": 4.0, "bond_A": 2.376, "bader_charge_e": 1.82}, "N": {"coordination": 3.2, "bond_A": 2.019, "bader_charge_e": -1.67}}, "mean_stress_in_the_plane_GPa": 0.0}, "gap_eV": {"r²SCAN+rVV10": 1.5, "HSE06": 2.29}}, "uniform_reversal": {"by the layered hexagonal structure": {"motion": "Each buckled layer flattens, and buckles the other way.", "no_band_to_a_reversed_state": "In r²SCAN+rVV10 the reversed state had 1 of its 24 columns turn back. It ended with a mean buckling of 0.61 Å the reversed way, 0 columns flat, and its atoms 0.33 Å rms sideways from their sites."}}, "run_times": ["relaxations in our DFT code, with steps from PET-MAD, with no result as it ran out of memory: 140 s on 8 vCPUs (Intel Xeon).", "one route's r²SCAN+rVV10 relaxations and elastic bands in our DFT code, with starts and steps from PET-MAD (96 atoms): 537 s on 16 vCPUs (Intel Xeon).", "r²SCAN+rVV10 single points in our DFT code, with a search for lower electronic states and Bader charges (96 atoms): 588 s on 8 vCPUs (Intel Xeon).", "the phases, bands and saddle relaxed again in r²SCAN, in our DFT code, with steps from PET-MAD (96 atoms): 564 s on 8 vCPUs (Intel Xeon).", "r²SCAN single points in our DFT code, with a search for lower electronic states (96 atoms): 51 s on 8 vCPUs (AMD EPYC).", "the phases, bands and saddle relaxed again in PBEsol, in our DFT code, with steps from PET-MAD (96 atoms): 247 s on 8 vCPUs (Intel Xeon).", "PBEsol single points in our DFT code, with a search for lower electronic states (96 atoms): 124 s on 8 vCPUs (Intel Xeon).", "the phases, bands and saddle relaxed again in LDA, in our DFT code, with steps from PET-MAD (96 atoms): 431 s on 8 vCPUs (Intel Xeon).", "LDA single points in our DFT code, with a search for lower electronic states (96 atoms): 35 s on 8 vCPUs (AMD EPYC).", "HSE06 single points in our DFT code, with a search for lower electronic states (96 atoms): 1,834 s on 16 vCPUs (Intel Xeon)."]}